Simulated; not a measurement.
{"formula": "Sr3Al2Ge4", "space_group": "C2/m", "property": "electric field gradients and quadrupole couplings", "method": {"name": "r²SCAN", "program": "dft", "known_error": "These runs use's own PAW data, which differ from the ground state's."}, "notes": ["The gradients are for atoms at rest. Vzz is the tensor's principal value of largest size. A coupling is the size of eQVzz/h, for the isotope's tabulated quadrupole moment Q (Stone, IAEA, INDC(NDS)-0833, 2021). A site's number counts its element's sites in the structure's order."], "caution": "Some of these results are doubtful; see the notes after them.", "structure": {"cell": {"a": 12.733, "b": 4.176, "c": 8.881, "beta": 110.51}, "sites": [["Sr", "2a", 0, 0, 0], ["Sr", "4i", 0.395, 0, 0.3138], ["Al", "4i", 0.2946, 0, 0.649], ["Ge", "4i", 0.1077, 0, 0.3912], ["Ge", "4i", 0.2882, 0, 0.9444]], "relaxed_in": "r²SCAN", "starting_structure": "a calculated one from the Materials Project"}, "values": {"sites": {"Sr1": {"Vzz_1e21_V_per_m2": 1.55, "asymmetry": 0.06, "isotope": "87Sr", "quadrupole_coupling_size_MHz": 11.4, "highest_NQR_line_MHz": 1.9}, "Sr2": {"Vzz_1e21_V_per_m2": -2.44, "asymmetry": 0.72, "isotope": "87Sr", "quadrupole_coupling_size_MHz": 18.0, "highest_NQR_line_MHz": 2.87}, "Al": {"Vzz_1e21_V_per_m2": 1.72, "asymmetry": 0.78, "Vzz_axis": "at 82° to its shortest bond (to Ge)", "isotope": "27Al", "quadrupole_coupling_size_MHz": 6.11, "highest_NQR_line_MHz": 1.68}, "Ge1": {"Vzz_1e21_V_per_m2": 2.8, "asymmetry": 0.15, "isotope": "73Ge", "quadrupole_coupling_size_MHz": 13.3, "highest_NQR_line_MHz": 2.21}, "Ge2": {"Vzz_1e21_V_per_m2": -13.1, "asymmetry": 0.43, "isotope": "73Ge", "quadrupole_coupling_size_MHz": 62.1, "highest_NQR_line_MHz": 10.2}}}, "ground_state": {"method": "r²SCAN", "program": "dft", "energy_above_hull_meV_per_atom": 0, "magnetic_order": "none"}, "notes_on_the_results": {"notes": ["By Löwdin's projections in the DFT code, Al's p orbital along the axis of Vzz holds 0.59 electrons, and the two across it 0.67 each on average. These counts move charge from anions to cations, so they compare only between sites with like neighbours, and to about 0.03 electron. In our tests an imbalance of under 0.2 electron followed the gradient poorly.", "At Sr1, Sr2, Ge1 and Ge2, a coarser mesh of k-points may change the gradient by up to a quarter, or by 0.04 × 10²¹ V/m² where it is small.", "The remaining notes are on the crystal's structure and ground state.", "The ground state's bands, in r²SCAN, touch or overlap only slightly, and that functional can close a real gap."]}, "run_times": {"this_property": ["r²SCAN single point with electric field gradients (9 atoms, 1,920 k-points): 1.9 min on 16 vCPUs (Intel Xeon).", "r²SCAN single point with electric field gradients on a coarser k-mesh as a check (9 atoms, 945 k-points): 2.2 min on 4 vCPUs (Intel Xeon).", "r²SCAN single point (9 atoms, 200 k-points): 13 s on 4 vCPUs (AMD EPYC).", "Together these used 40 vCPU-minutes."]}}